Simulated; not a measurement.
{"material": "amorphous Ca₀.₆Al₀.₄O₁.₂ on monolayer MoTe₂", "family": "amorphous insulators on monolayer channels", "design": {"channel": "MoTe2", "host": "Ca", "guest": "Al", "share": 0.4, "nitrogen": 0}, "what": "one periodic stack of amorphous Ca₀.₆Al₀.₄O₁.₂ and monolayer MoTe₂, with two interfaces", "formula": "Al30Ca45Mo12H8O94Te24", "method": "A stack is periodic, with one perfect trigonal prismatic sheet of 12 formula units between the two faces of a film of the insulator. The film was melted and quenched alone by the learned potential PET-MAD, with every mass set to 25 u, and four hydrogens on each face, which extra anions balance (two H₂O in an oxide). Restraints kept it within 21 Å, the anions apart, and each hydrogen on an anion near its face. That potential, with D3's dispersion, laid the sheet on the film and set the stack's height. Then r²SCAN+rVV10 relaxed its atoms for up to about eight steps at Γ, and r²SCAN at one other k-point lined up the sheet and the film's middle by the potentials at their atoms. The insulator's edges are medians over 6 cells of the glass alone, which PET-MAD quenched and r²SCAN relaxed. They are from PBE0 with 1/ε∞ of exact exchange, in one snapshot of PET-MAD's zero-point and 300 K vibrations. The sheet is cut from the 2H crystal, as r²SCAN+rVV10 relaxes that. Its edges are the free sheet's in HSE06, each moved as spin–orbit coupling moves r²SCAN's. The code is our DFT code, but for the crystal, the spin–orbit shifts and the glass's ε∞, which are VASP's.", "check_against_measurements": {"summary": "This method failed its check, against 20 barriers for holes by photoemission on MoS₂ and WS₂ of one or more layers. A change of insulator was 1.31 eV off (root mean square), where 0.5 was allowed and predicting no change gives 1.28. The values were 1.0 eV off, and the worst, one each of TiO₂ and ZnO, 2.5 eV. Three changes of channel on silica were 0.95 eV off, against 0.57. Six conduction edges by internal photoemission were from 0.4 eV too low to 1.4 eV too high. These figures are from before hydrogen was tethered to the anions in the melt. The channel's gap, which the barrier for electrons subtracts, is unchecked, as are the density, the permittivity and the bonds.", "properties": {}}, "caveats": ["The barriers rest on the dipoles of the film's faces, which the potential and the assumed amount of hydrogen set, and the standard errors leave that out. The potential feels no long-range field, and nothing keeps a film unpolarised. So a stack's barriers are for the film's middle, between faces whose own can differ by 2 eV. An insulator that is grown on a sheet may meet it quite differently, and its screening of the sheet's gap isn't included.", "A stack has a gap if r²SCAN gives it over 0.3 eV at its one k-point. The others are averaged in, and the mean is unsound if they are the majority.", "By our own rule, a cell is partly crystallised if its cations' strongest Bragg peak is over half a perfect crystal's. Glassy ones have 0.15 to 0.4 of it, and some lie between.", "The hybrid's gaps of these glasses can miss those of real films by about 2 eV either way. Silica's is 9.9 eV against a measured 8.9 (Afanas'ev and Stesmans, 2000).", "The quick quench leaves defects in some films, such as molecules of water, or silicon with under four anions."], "this_stack": {"electron_barrier_ev": 2.592, "hole_barrier_ev": 2.03, "r2scan_gap_at_one_k_point_ev": 1.489}, "mean_of_all_stacks": {"electron_barrier_ev": 2.699, "hole_barrier_ev": 1.922, "percent_with_a_gap": 100.0}, "partly_crystallised": false, "strongest_bragg_peak_of_the_cations": 0.192, "closest_pair_across_without_hydrogen": {"atoms": "Te–O", "angstrom": 3.03}, "hydrogens_on_no_anion": 0, "oxygens_with_two_or_more_hydrogens": 0, "quench_ps": 14.7, "structure_from_learned_potential": {"lattice_angstrom": [[12.271, 0.0, 0.0], [-6.135, 10.627, 0.0], [0.0, 0.0, 26.892]], "sites_fractional": [["Mo", 0.1798, 0.6968, 0.0683], ["Te", 0.8455, 0.3635, 0.0032], ["Te", 0.8485, 0.3651, 0.1344], ["Mo", 0.3501, 0.0284, 0.0675], ["Te", 0.0121, 0.6939, 0.0009], ["Te", 0.0137, 0.6958, 0.1357], ["Mo", 0.1778, 0.1962, 0.0669], ["Te", 0.8451, 0.8608, 0.002], ["Te", 0.8465, 0.8612, 0.135], ["Mo", 0.3485, 0.5304, 0.0671], ["Te", 0.0109, 0.1942, 0.0006], ["Te", 0.0129, 0.1964, 0.1345], ["Mo", 0.5117, 0.8596, 0.068], ["Te", 0.1813, 0.5309, 0.0023], ["Te", 0.1813, 0.5293, 0.1343], ["Mo", 0.5125, 0.361, 0.0677], ["Te", 0.1805, 0.0279, 0.0011], ["Te", 0.1825, 0.0304, 0.1319], ["Mo", 0.6773, 0.6938, 0.0684], ["Te", 0.3465, 0.3616, 0.0004], ["Te", 0.3437, 0.3623, 0.133], ["Mo", 0.8471, 0.0294, 0.0685], ["Te", 0.5146, 0.696, 1.0], ["Te", 0.5111, 0.6936, 0.1355], ["Mo", 0.6794, 0.1961, 0.0692], ["Te", 0.3475, 0.8612, 0.0005], ["Te", 0.3467, 0.8612, 0.1353], ["Mo", 0.8459, 0.531, 0.0689], ["Te", 0.5152, 0.1954, 0.0009], ["Te", 0.5126, 0.1952, 0.1355], ["Mo", 0.0126, 0.8598, 0.0678], ["Te", 0.6788, 0.5279, 0.0012], ["Te", 0.6765, 0.5271, 0.1354], ["Mo", 0.0134, 0.362, 0.0679], ["Te", 0.68, 0.03, 0.0026], ["Te", 0.6781, 0.026, 0.1344], ["Ca", 0.2099, 0.2082, 0.5199], ["Al", 0.9647, 0.6591, 0.458], ["O", 0.9161, 0.5184, 0.8767], ["Al", 0.7959, 0.235, 0.5624], ["Ca", 0.0346, 0.7282, 0.8226], ["O", 0.0559, 0.787, 0.5768], ["Al", 0.6935, 0.613, 0.6433], ["Ca", 0.7726, 0.769, 0.4389], ["O", 0.2578, 0.0149, 0.3964], ["Ca", 0.8234, 0.0015, 0.5937], ["O", 0.5392, 0.2705, 0.4841], ["O", 0.0598, 0.0647, 0.5799], ["O", 0.6829, 0.1223, 0.8142], ["O", 0.8754, 0.763, 0.845], ["Ca", 0.968, 0.8856, 0.5352], ["Ca", 0.3764, 0.5161, 0.4841], ["O", 0.2148, 0.3973, 0.5405], ["O", 0.4633, 0.0816, 0.8493], ["O", 0.411, 0.5604, 0.3926], ["O", 0.6026, 0.5454, 0.7884], ["Al", 0.5756, 0.4569, 0.8455], ["O", 0.3089, 0.6845, 0.2552], ["O", 0.8344, 0.2477, 0.6261], ["O", 0.6255, 0.8006, 0.3099], ["O", 0.1782, 0.4245, 0.8009], ["Ca", 0.0731, 0.9895, 0.242], ["O", 0.9124, 0.1968, 0.5422], ["Al", 0.2926, 0.5809, 0.7901], ["O", 0.6331, 0.1461, 0.5526], ["Al", 0.8993, 0.0509, 0.7254], ["Ca", 0.695, 0.9848, 0.2655], ["Ca", 0.0101, 0.77, 0.3322], ["O", 0.4772, 0.4176, 0.5364], ["Al", 0.1647, 0.5671, 0.2747], ["Al", 0.6171, 0.8661, 0.7569], ["Ca", 0.0418, 0.4085, 0.5051], ["O", 0.1272, 0.1888, 0.2419], ["O", 0.1975, 0.1642, 0.7655], ["O", 0.9137, 0.5916, 0.7641], ["O", 0.7914, 0.9002, 0.512], ["O", 0.4147, 0.6564, 0.635], ["Ca", 0.2201, 0.3143, 0.3821], ["Al", 0.1687, 0.8076, 0.5333], ["O", 0.3889, 0.983, 0.6829], ["O", 0.1639, 0.9166, 0.7791], ["Ca", 0.1944, 0.8884, 0.6372], ["Ca", 0.0569, 0.3149, 0.6083], ["Ca", 0.3715, 0.1697, 0.6766], ["O", 0.5754, 0.5656, 0.4584], ["O", 0.104, 0.7149, 0.6872], ["Al", 0.7365, 0.086, 0.8742], ["O", 0.8795, 0.4852, 0.6666], ["Ca", 0.4105, 0.6167, 0.3067], ["Ca", 0.6858, 0.4137, 0.749], ["Ca", 0.4559, 0.8745, 0.8497], ["Al", 0.8807, 0.3458, 0.6774], ["O", 0.3309, 0.5599, 0.7264], ["Al", 0.9398, 0.5125, 0.2867], ["O", 0.9164, 0.8784, 0.2963], ["Ca", 0.0672, 0.4985, 0.3804], ["O", 0.0664, 0.0346, 0.47], ["O", 0.217, 0.9363, 0.492], ["O", 0.8924, 0.1049, 0.3078], ["O", 0.3363, 0.6825, 0.4654], ["Al", 0.6163, 0.2055, 0.8509], ["O", 0.6082, 0.9106, 0.5914], ["O", 0.6496, 0.0173, 0.3539], ["O", 0.9629, 0.1885, 0.7615], ["O", 0.7189, 0.6453, 0.3733], ["O", 0.1502, 0.0224, 0.6792], ["O", 0.8282, 0.9447, 0.3875], ["Al", 0.5542, 0.5413, 0.3878], ["Ca", 0.9252, 0.5618, 0.5825], ["O", 0.091, 0.085, 0.3564], ["Al", 0.5645, 0.6497, 0.8254], ["O", 0.3332, 0.315, 0.4522], ["O", 0.215, 0.2716, 0.6458], ["O", 0.4796, 0.9914, 0.4468], ["O", 0.9549, 0.0912, 0.6641], ["O", 0.1002, 0.6756, 0.4925], ["O", 0.7905, 0.1909, 0.2399], ["Ca", 0.4542, 0.1964, 0.4015], ["O", 0.6128, 0.597, 0.8789], ["Ca", 0.0516, 0.2453, 0.8401], ["O", 0.6475, 0.2184, 0.3881], ["O", 0.856, 0.5915, 0.2927], ["Al", 0.4222, 0.7047, 0.4105], ["O", 0.4116, 0.3446, 0.8509], ["O", 0.1776, 0.4556, 0.3131], ["Ca", 0.8648, 0.2085, 0.3737], ["Al", 0.2217, 0.0702, 0.3408], ["Al", 0.4994, 0.3897, 0.4693], ["Al", 0.4722, 0.6205, 0.6919], ["Ca", 0.2844, 0.8303, 0.4312], ["O", 0.3415, 0.2289, 0.3374], ["O", 0.5044, 0.2308, 0.7416], ["O", 0.023, 0.4813, 0.24], ["O", 0.512, 0.5047, 0.3187], ["O", 0.5551, 0.3997, 0.4032], ["O", 0.4973, 0.6791, 0.5416], ["O", 0.394, 0.325, 0.2409], ["O", 0.6933, 0.7403, 0.611], ["O", 0.6441, 0.3603, 0.8387], ["O", 0.4157, 0.1476, 0.5965], ["O", 0.8617, 0.6869, 0.4943], ["Al", 0.8897, 0.3622, 0.8797], ["Al", 0.9381, 0.6268, 0.6999], ["Ca", 0.0075, 0.2815, 0.2613], ["O", 0.8749, 0.0836, 0.8701], ["O", 0.6703, 0.8082, 0.8081], ["O", 0.5957, 0.331, 0.3005], ["O", 0.7814, 0.2736, 0.7297], ["Al", 0.1103, 0.0061, 0.746], ["Ca", 0.2953, 0.6571, 0.5505], ["Ca", 0.6606, 0.2028, 0.3018], ["O", 0.7417, 0.0178, 0.7374], ["Ca", 0.0263, 0.4797, 0.7726], ["O", 0.0191, 0.3592, 0.9063], ["O", 0.6034, 0.7524, 0.7149], ["Ca", 0.9084, 0.0857, 0.47], ["O", 0.3115, 0.8501, 0.5654], ["O", 0.5315, 0.5247, 0.6659], ["Al", 0.9342, 0.0022, 0.3363], ["Ca", 0.2787, 0.8376, 0.7434], ["O", 0.4857, 0.884, 0.7673], ["O", 0.5856, 0.809, 0.4203], ["O", 0.9041, 0.5166, 0.4246], ["Al", 0.099, 0.1077, 0.6416], ["Ca", 0.3252, 0.8482, 0.2966], ["Ca", 0.3594, 0.1613, 0.8055], ["O", 0.4225, 0.6468, 0.8291], ["O", 0.9447, 0.945, 0.7476], ["O", 0.0438, 0.3252, 0.4227], ["O", 0.036, 0.7987, 0.418], ["O", 0.6251, 0.9371, 0.893], ["Al", 0.616, 0.0696, 0.411], ["Ca", 0.3772, 0.4409, 0.601], ["O", 0.0926, 0.6363, 0.3144], ["O", 0.514, 0.0079, 0.264], ["Ca", 0.7235, 0.6803, 0.2938], ["Ca", 0.189, 0.5902, 0.6638], ["Ca", 0.5882, 0.3248, 0.5693], ["Al", 0.6696, 0.8859, 0.3663], ["Ca", 0.7885, 0.7411, 0.7596], ["Ca", 0.5642, 0.0854, 0.7367], ["O", 0.7497, 0.1174, 0.448], ["O", 0.846, 0.3831, 0.534], ["Al", 0.4653, 0.3484, 0.3002], ["Al", 0.8229, 0.1942, 0.775], ["Ca", 0.7798, 0.8762, 0.8795], ["Al", 0.1345, 0.9575, 0.4407], ["O", 0.1079, 0.5267, 0.5883], ["Ca", 0.6659, 0.6263, 0.5349], ["O", 0.1914, 0.9515, 0.2966], ["Al", 0.5572, 0.7519, 0.5995], ["Ca", 0.7395, 0.4591, 0.3607], ["O", 0.043, 0.3988, 0.6918], ["Ca", 0.6008, 0.8934, 0.5011], ["O", 0.738, 0.2294, 0.897], ["Ca", 0.4957, 0.0037, 0.6119], ["O", 0.7167, 0.5279, 0.5958], ["O", 0.8831, 0.381, 0.3279], ["O", 0.9045, 0.3189, 0.8198], ["Ca", 0.432, 0.0719, 0.5164], ["O", 0.8155, 0.6616, 0.6876], ["Ca", 0.1722, 0.3223, 0.7292], ["O", 0.3548, 0.7576, 0.366], ["Ca", 0.7398, 0.3206, 0.4624], ["O", 0.2072, 0.6653, 0.7929], ["H", 0.4964, 0.0284, 0.2315], ["H", 0.2185, 0.2422, 0.2395], ["H", 0.4439, 0.3149, 0.2158], ["H", 0.7748, 0.2294, 0.2117], ["H", 0.8056, 0.6892, 0.8602], ["H", 0.8357, 0.5099, 0.8681], ["H", 0.0849, 0.4342, 0.9214], ["H", 0.3614, 0.3846, 0.8477]]}, "structure_after_r2scan": {"lattice_angstrom": [[12.271, 0.0, 0.0], [-6.135, 10.627, 0.0], [0.0, 0.0, 26.892]], "sites_fractional": [["Mo", 0.1858, 0.7335, 0.0669], ["Te", 0.8536, 0.4007, 0.0013], ["Te", 0.8536, 0.3983, 0.1346], ["Mo", 0.3587, 0.0646, 0.0652], ["Te", 0.0185, 0.7301, 0.9997], ["Te", 0.022, 0.7325, 0.1357], ["Mo", 0.1857, 0.234, 0.067], ["Te", 0.8533, 0.8975, 0.0012], ["Te", 0.8533, 0.8971, 0.1343], ["Mo", 0.3566, 0.5663, 0.066], ["Te", 0.0184, 0.2299, 1.0], ["Te", 0.0202, 0.2334, 0.1344], ["Mo", 0.5165, 0.8917, 0.0655], ["Te", 0.1864, 0.5653, 0.0009], ["Te", 0.1878, 0.5651, 0.1329], ["Mo", 0.5165, 0.3946, 0.0669], ["Te", 0.1871, 0.0651, 0.0005], ["Te", 0.1916, 0.0663, 0.1308], ["Mo", 0.6842, 0.7308, 0.0672], ["Te", 0.3526, 0.3975, 0.999], ["Te", 0.3518, 0.4001, 0.1338], ["Mo", 0.8559, 0.0652, 0.0678], ["Te", 0.521, 0.7297, 0.9977], ["Te", 0.5184, 0.7301, 0.1345], ["Mo", 0.6861, 0.2336, 0.0672], ["Te", 0.353, 0.8956, 0.9981], ["Te", 0.3542, 0.8976, 0.1331], ["Mo", 0.8553, 0.5671, 0.0686], ["Te", 0.5228, 0.233, 0.9983], ["Te", 0.5197, 0.2299, 0.1338], ["Mo", 0.0195, 0.8947, 0.0671], ["Te", 0.6867, 0.5635, 0.0012], ["Te", 0.6833, 0.5629, 0.1341], ["Mo", 0.0184, 0.3964, 0.067], ["Te", 0.6874, 0.0652, 0.0016], ["Te", 0.6822, 0.0594, 0.1317], ["Ca", 0.2158, 0.1997, 0.5222], ["Al", 0.9583, 0.6457, 0.4584], ["O", 0.9263, 0.521, 0.8707], ["Al", 0.7911, 0.2241, 0.5636], ["Ca", 0.0412, 0.7306, 0.8221], ["O", 0.0522, 0.7764, 0.5776], ["Al", 0.6893, 0.6081, 0.6436], ["Ca", 0.7664, 0.7588, 0.4397], ["O", 0.2532, 0.0009, 0.3956], ["Ca", 0.8186, 0.9832, 0.5938], ["O", 0.5357, 0.256, 0.4834], ["O", 0.068, 0.0526, 0.5821], ["O", 0.6854, 0.1229, 0.8158], ["O", 0.8804, 0.7648, 0.8457], ["Ca", 0.9681, 0.8776, 0.5345], ["Ca", 0.3695, 0.5001, 0.4838], ["O", 0.2081, 0.3842, 0.5402], ["O", 0.47, 0.0879, 0.853], ["O", 0.411, 0.5514, 0.3933], ["O", 0.6015, 0.5435, 0.79], ["Al", 0.5815, 0.4589, 0.8477], ["O", 0.3049, 0.6692, 0.2567], ["O", 0.8273, 0.2448, 0.6273], ["O", 0.6229, 0.788, 0.3097], ["O", 0.1751, 0.4273, 0.8014], ["Ca", 0.0684, 0.9712, 0.241], ["O", 0.9072, 0.1859, 0.544], ["Al", 0.2911, 0.5833, 0.7914], ["O", 0.6297, 0.1289, 0.5504], ["Al", 0.8984, 0.0482, 0.725], ["Ca", 0.693, 0.9732, 0.2655], ["Ca", 0.0058, 0.755, 0.3323], ["O", 0.4666, 0.3956, 0.5361], ["Al", 0.1612, 0.5516, 0.2765], ["Al", 0.6162, 0.8653, 0.7581], ["Ca", 0.0398, 0.4052, 0.507], ["O", 0.1179, 0.1696, 0.2383], ["O", 0.1881, 0.1652, 0.7744], ["O", 0.9126, 0.5947, 0.7642], ["O", 0.7943, 0.8972, 0.5117], ["O", 0.4112, 0.659, 0.6364], ["Ca", 0.2148, 0.2982, 0.3815], ["Al", 0.1636, 0.794, 0.534], ["O", 0.3909, 0.9827, 0.6834], ["O", 0.1715, 0.9242, 0.7816], ["Ca", 0.1906, 0.891, 0.6366], ["Ca", 0.0531, 0.3075, 0.6091], ["Ca", 0.3762, 0.1663, 0.6762], ["O", 0.5704, 0.5495, 0.4591], ["O", 0.1041, 0.7188, 0.6881], ["Al", 0.7443, 0.0904, 0.8752], ["O", 0.8827, 0.4864, 0.6671], ["Ca", 0.4082, 0.606, 0.3089], ["Ca", 0.6848, 0.414, 0.7502], ["Ca", 0.463, 0.8846, 0.8514], ["Al", 0.8802, 0.3449, 0.678], ["O", 0.329, 0.5623, 0.7276], ["Al", 0.9359, 0.4974, 0.2873], ["O", 0.9124, 0.8623, 0.2954], ["Ca", 0.0592, 0.4814, 0.3816], ["O", 0.0673, 0.0262, 0.4701], ["O", 0.2118, 0.9218, 0.4919], ["O", 0.8875, 0.0886, 0.3062], ["O", 0.3292, 0.6665, 0.4659], ["Al", 0.6238, 0.2107, 0.8524], ["O", 0.6023, 0.8975, 0.5872], ["O", 0.6467, 0.005, 0.3524], ["O", 0.9639, 0.1882, 0.7593], ["O", 0.714, 0.6331, 0.3739], ["O", 0.1564, 0.029, 0.6839], ["O", 0.8252, 0.9327, 0.3864], ["Al", 0.5502, 0.5275, 0.3881], ["Ca", 0.9182, 0.5527, 0.5823], ["O", 0.087, 0.0711, 0.3545], ["Al", 0.5626, 0.6483, 0.8268], ["O", 0.328, 0.3007, 0.4512], ["O", 0.2119, 0.2701, 0.6466], ["O", 0.4749, 0.98, 0.4455], ["O", 0.9519, 0.0839, 0.6631], ["O", 0.093, 0.6609, 0.4934], ["O", 0.7915, 0.1815, 0.239], ["Ca", 0.4497, 0.1823, 0.4007], ["O", 0.6133, 0.5982, 0.8804], ["Ca", 0.0583, 0.2392, 0.8362], ["O", 0.6436, 0.2053, 0.3869], ["O", 0.8522, 0.5767, 0.2929], ["Al", 0.4206, 0.6947, 0.4121], ["O", 0.4215, 0.3402, 0.8576], ["O", 0.1723, 0.4387, 0.3151], ["Ca", 0.8589, 0.1903, 0.3725], ["Al", 0.2179, 0.0558, 0.3397], ["Al", 0.4939, 0.3741, 0.4689], ["Al", 0.469, 0.6218, 0.6925], ["Ca", 0.2782, 0.8157, 0.4311], ["O", 0.3378, 0.2145, 0.3364], ["O", 0.5026, 0.2291, 0.7436], ["O", 0.0208, 0.4662, 0.2411], ["O", 0.5064, 0.4904, 0.3185], ["O", 0.5502, 0.3853, 0.4026], ["O", 0.483, 0.6427, 0.5465], ["O", 0.3877, 0.3093, 0.2393], ["O", 0.6936, 0.7363, 0.6098], ["O", 0.6547, 0.3662, 0.8392], ["O", 0.4127, 0.1347, 0.5959], ["O", 0.8567, 0.6754, 0.495], ["Al", 0.8999, 0.3653, 0.8788], ["Al", 0.9378, 0.6282, 0.6999], ["Ca", 0.0061, 0.2674, 0.2618], ["O", 0.8819, 0.0863, 0.8704], ["O", 0.6696, 0.8063, 0.8085], ["O", 0.5917, 0.319, 0.2988], ["O", 0.7818, 0.2748, 0.7309], ["Al", 0.1113, 0.0103, 0.7502], ["Ca", 0.2959, 0.649, 0.5511], ["Ca", 0.6573, 0.1917, 0.3002], ["O", 0.7418, 0.0177, 0.739], ["Ca", 0.0241, 0.4793, 0.7734], ["O", 0.0348, 0.3738, 0.9061], ["O", 0.6018, 0.7535, 0.715], ["Ca", 0.9166, 0.086, 0.4702], ["O", 0.3077, 0.8402, 0.5657], ["O", 0.5276, 0.5257, 0.666], ["Al", 0.9298, 0.9864, 0.3349], ["Ca", 0.2798, 0.8394, 0.7436], ["O", 0.4867, 0.8864, 0.7689], ["O", 0.5838, 0.8017, 0.4212], ["O", 0.8985, 0.5023, 0.4255], ["Al", 0.1, 0.105, 0.6432], ["Ca", 0.3232, 0.8349, 0.2968], ["Ca", 0.3577, 0.1593, 0.8089], ["O", 0.4215, 0.6474, 0.8303], ["O", 0.9446, 0.9437, 0.7486], ["O", 0.0341, 0.3061, 0.4233], ["O", 0.0324, 0.7854, 0.4183], ["O", 0.6327, 0.9419, 0.8948], ["Al", 0.6103, 0.0561, 0.409], ["Ca", 0.3758, 0.4397, 0.5995], ["O", 0.0877, 0.6195, 0.316], ["O", 0.5119, 0.9942, 0.2633], ["Ca", 0.7185, 0.6655, 0.2943], ["Ca", 0.1837, 0.589, 0.6631], ["Ca", 0.5849, 0.3123, 0.5681], ["Al", 0.6661, 0.8733, 0.366], ["Ca", 0.7891, 0.7387, 0.7607], ["Ca", 0.5656, 0.086, 0.7375], ["O", 0.7429, 0.0997, 0.4471], ["O", 0.8377, 0.3714, 0.5347], ["Al", 0.4602, 0.3349, 0.2988], ["Al", 0.8236, 0.1917, 0.7749], ["Ca", 0.7845, 0.8779, 0.8784], ["Al", 0.1313, 0.9455, 0.4406], ["O", 0.1044, 0.5185, 0.5877], ["Ca", 0.6589, 0.6105, 0.5351], ["O", 0.1879, 0.9364, 0.2957], ["Al", 0.5525, 0.7403, 0.5984], ["Ca", 0.734, 0.444, 0.3607], ["O", 0.0421, 0.3969, 0.6918], ["Ca", 0.6177, 0.9174, 0.4997], ["O", 0.7487, 0.2353, 0.8979], ["Ca", 0.4906, 0.9894, 0.6119], ["O", 0.7074, 0.5156, 0.5975], ["O", 0.8775, 0.3654, 0.3284], ["O", 0.9083, 0.3142, 0.8198], ["Ca", 0.4258, 0.0578, 0.5159], ["O", 0.8127, 0.6597, 0.6875], ["Ca", 0.1747, 0.326, 0.7297], ["O", 0.3537, 0.7465, 0.3666], ["Ca", 0.7355, 0.3033, 0.4622], ["O", 0.2052, 0.6676, 0.7941], ["H", 0.4911, 0.0108, 0.2306], ["H", 0.2095, 0.2234, 0.2366], ["H", 0.4275, 0.28, 0.2163], ["H", 0.7854, 0.2311, 0.2125], ["H", 0.8144, 0.6905, 0.8621], ["H", 0.8463, 0.5086, 0.8585], ["H", 0.1091, 0.4552, 0.9028], ["H", 0.3701, 0.3771, 0.8647]]}, "definitions": "The barrier for holes is the channel's valence edge less the insulator's, and that for electrons is the insulator's conduction edge less the channel's. By our own rule, the glass's valence edge passes over one filled level for every 20 anions, which in oxides usually puts it 0.2 to 0.7 eV under the highest, and with nitrogen can put it further. Its conduction edge passes over up to as many empty levels that are spread over fewer than ten atoms.", "run_times": ["r²SCAN and HSE06 on the channel in our DFT code, 2 runs (3 to 12 atoms): 17 to 235 s each on 16 vCPUs (AMD EPYC, Intel Xeon).", "melt, quench and vibrations of the glass with PET-MAD, 6 runs (121 atoms): 2,445 to 3,901 s each on 4 vCPUs (AMD EPYC).", "r²SCAN relaxation of the glass in our DFT code, 6 runs (121 atoms): 90 to 848 s each on 16 vCPUs (AMD EPYC).", "levels of the glass in our DFT code, once with HSE06 and twice with dielectric-dependent PBE0, 6 runs (121 atoms): 281 to 535 s each on 16 vCPUs (AMD EPYC, Intel Xeon).", "melt and quench of the film with PET-MAD, 16 runs (177 atoms): 2,945 to 3,987 s each on 4 vCPUs (AMD EPYC).", "relaxation of the sheet on the film with PET-MAD and D3, 16 runs (213 atoms): 524 to 851 s each on 4 vCPUs (AMD EPYC, Intel Xeon).", "r²SCAN+rVV10 relaxation of the stack in our DFT code, 15 runs (213 atoms): 108 to 261 s each on 16 vCPUs (AMD EPYC, Intel Xeon).", "r²SCAN+rVV10 relaxation of the stack in our DFT code, with no result as it stopped with an error, 2 runs: 230 to 314 s each on 16 vCPUs (AMD EPYC)."]}